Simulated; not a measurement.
{"material": "β-AlIn₀.₂₅Ga₀.₇₅O₃/β-Al₁.₂₅Ga₀.₇₅O₃ on β-Al₁.₂₅Ga₀.₇₅O₃(−201)", "family": "junctions of β-Ga₂O₃'s alloys", "design": {"substrate": "beta-Al1.25Ga0.75O3", "face": "-201", "first": "beta-AlIn0.25Ga0.75O3", "second": "beta-Al1.25Ga0.75O3"}, "junction": "β-AlIn₀.₂₅Ga₀.₇₅O₃/β-Al₁.₂₅Ga₀.₇₅O₃ on β-Al₁.₂₅Ga₀.₇₅O₃(−201)", "structure": "β-gallia", "substrate": "β-Al₁.₂₅Ga₀.₇₅O₃", "face": "(−201)", "method": {"program": "dft", "version": "0.2.0 for most permittivities and relaxations of superlattices", "settings": "PAW at 520 eV. Each layer is relaxed in r²SCAN as a strained bulk crystal. Its band edges are those of a dielectric-dependent hybrid, which is PBE0 with its share of exact exchange set once to the inverse of the layer's electronic permittivity in r²SCAN. r²SCAN adds the shifts from a finer k-mesh and from spin–orbit coupling. The potentials at the atoms of an r²SCAN superlattice line up the two layers, whose middles are held while the interfaces relax, and the barriers are the mean of its two interfaces'."}, "check_against_measurements": {"summary": "The barrier for electrons was compared with 10 measured junctions of β-(Al,Ga)₂O₃ on β-Ga₂O₃ (Bhuiyan et al., 2020, 2021 and 2023; Wakabayashi et al., 2018), each a valence offset from photoemission plus measured gaps, with up to 52% Al, which was rounded to eighths. Its mean error was 0.07 eV in a value and 0.12 eV in a change between two junctions, but nine of the ten come from one laboratory and are uncertain by 0.15 to 0.2 eV, and four are on (100), which isn't offered here since its calculated value depends by up to 0.2 eV on where the alloy's cell is cut. The barrier for holes, on which the type of alignment rests, failed its check, and the face's effect, alloys with In or more Al, other substrates and the gaps are unchecked.", "properties": {"barrier for electrons": {"bar": "met", "least_change_taken_as_resolved": "0.2 eV"}}, "failed": {"barrier for holes": "an error in a change of 0.133 eV, against a bar of 0.06 and 0.125 for predicting no change"}}, "warnings": "An alloy is one small ordered cell, the interfaces are undoped, and the atoms don't vibrate. Whether a layer could be grown, or would relax its strain, separate or take another structure, is untested.", "definitions": "The barrier for electrons is the second layer's conduction edge less the first's, and that for holes is the first's valence edge less the second's. Of the four methods, the last is the result, and the only one that the check against measurements speaks of. The substrate only sets the lattice in the plane. Strain is positive under tension, against a lattice that in an alloy is interpolated linearly between calculated ones.", "barriers_from_the_first_layer_into_the_second_eV": {"r²SCAN": {"electrons": 0.449, "holes": 0.216}, "HSE06": {"electrons": 0.458, "holes": 0.233}, "dielectric-dependent hybrid": {"electrons": 0.519, "holes": 0.329}, "that hybrid with spin–orbit coupling": {"electrons": 0.518, "holes": 0.33}}, "calculated_alignment": "straddling (type I)", "layers": [{"material": "β-AlIn₀.₂₅Ga₀.₇₅O₃", "is_an_ordered_model_of_an_alloy": true, "strains_along_the_cell_vectors_in_the_plane_percent": [-2.23, -2.09], "principal_strains_in_the_plane_percent": [-2.23, -2.09], "strain_along_the_growth_percent": 1.81, "mean_bonds_A": {"In–O": 2.117, "Al–O": 1.931, "Al–O in tetrahedra": 1.785, "Ga–O in tetrahedra": 1.831}, "electronic_permittivity_r2scan": 3.4, "share_of_exact_exchange": 0.295, "orbitals_of_the_edges_r2scan": {"valence": {"O 2p": 0.98, "Al 3p": 0.006}, "conduction": {"O 2s": 0.285, "O 2p": 0.1, "In 5s": 0.166, "In 5p": 0.006, "Al 3s": 0.125, "Al 3p": 0.008, "Ga 4s": 0.292, "Ga 4p": 0.016}}, "gap_eV": {"r²SCAN": 3.539, "HSE06": 4.653, "dielectric-dependent hybrid": 5.856, "that hybrid with spin–orbit coupling": 5.856}, "structure_before_relaxing_A": {"symbols": ["O", "O", "O", "O", "O", "O", "O", "O", "O", "O", "O", "O", "In", "Al", "Al", "Al", "Al", "Ga", "Ga", "Ga"], "cell": [[14.392992, 0.0, 0.0], [0.0, 2.958, 0.0], [3.451123, 0.0, 4.714774]], "positions": [[3.238881, 0.0, 1.023106], [10.435378, 1.479, 1.023106], [12.777396, 0.0, 1.03725], [5.5809, 1.479, 1.03725], [8.053472, 0.0, 1.249415], [15.249968, 1.479, 1.249415], [9.790644, 0.0, 3.465359], [2.594148, 1.479, 3.465359], [5.06672, 0.0, 3.677524], [12.263216, 1.479, 3.677524], [14.605234, 0.0, 3.691668], [7.408738, 1.479, 3.691668], [4.914324, 0.0, 0.028289], [12.11082, 1.479, 0.028289], [12.929792, 0.0, 4.686486], [5.733295, 1.479, 4.686486], [14.426306, 0.0, 1.815188], [7.229809, 1.479, 1.815188], [3.41781, 0.0, 2.899586], [10.614306, 1.479, 2.899586]]}, "structure_after_relaxing_A": {"symbols": ["O", "O", "O", "O", "O", "O", "O", "O", "O", "O", "O", "O", "In", "Al", "Al", "Al", "Al", "Ga", "Ga", "Ga"], "cell": [[14.392992, 0.0, 0.0], [0.0, 2.958, 0.0], [3.392719, 0.0, 4.737698]], "positions": [[3.03499, 0.0, 1.071099], [10.476621, 1.479, 0.910195], [12.751127, 0.0, 1.013303], [5.592575, 1.479, 1.301147], [8.152633, 0.0, 1.171421], [15.110381, 1.479, 1.308248], [9.898829, 0.0, 3.341968], [2.482331, 1.479, 3.520238], [4.906467, 0.0, 3.855452], [12.336676, 1.479, 3.694391], [14.577152, 0.0, 3.671404], [7.210956, 1.479, 3.692923], [4.950951, 0.0, 0.009421], [12.120867, 1.479, -0.033794], [12.956626, 0.0, 4.677464], [5.518319, 1.479, 4.806547], [14.32942, 0.0, 1.8602], [7.311977, 1.479, 1.852019], [3.349672, 0.0, 2.909511], [10.788542, 1.479, 2.743823]]}}, {"material": "β-Al₁.₂₅Ga₀.₇₅O₃", "is_an_ordered_model_of_an_alloy": true, "strains_along_the_cell_vectors_in_the_plane_percent": [0.0, 0.0], "principal_strains_in_the_plane_percent": [0.0, 0.0], "strain_along_the_growth_percent": -0.06, "mean_bonds_A": {"Al–O": 1.931, "Al–O in tetrahedra": 1.783, "Ga–O in tetrahedra": 1.837}, "electronic_permittivity_r2scan": 3.25, "share_of_exact_exchange": 0.308, "orbitals_of_the_edges_r2scan": {"valence": {"O 2p": 0.98, "Al 3p": 0.006, "Ga 4p": 0.006}, "conduction": {"O 2s": 0.308, "O 2p": 0.065, "Al 3s": 0.234, "Al 3p": 0.005, "Ga 4s": 0.379, "Ga 4p": 0.009}}, "gap_eV": {"r²SCAN": 4.205, "HSE06": 5.343, "dielectric-dependent hybrid": 6.704, "that hybrid with spin–orbit coupling": 6.704}, "structure_before_relaxing_A": {"symbols": ["O", "O", "O", "O", "O", "O", "O", "O", "O", "O", "O", "O", "Al", "Al", "Al", "Al", "Al", "Ga", "Ga", "Ga"], "cell": [[14.392992, 0.0, 0.0], [0.0, 2.958, 0.0], [3.356877, 0.0, 4.594288]], "positions": [[3.21843, 0.0, 0.99696], [10.414926, 1.479, 0.99696], [12.756661, 0.0, 1.010743], [5.560165, 1.479, 1.010743], [8.028497, 0.0, 1.217486], [15.224993, 1.479, 1.217486], [9.721372, 0.0, 3.376801], [2.524876, 1.479, 3.376801], [4.993208, 0.0, 3.583544], [12.189704, 1.479, 3.583544], [14.531439, 0.0, 3.597327], [7.334943, 1.479, 3.597327], [4.913759, 0.0, 0.027566], [12.110255, 1.479, 0.027566], [12.83611, 0.0, 4.566722], [5.639614, 1.479, 4.566722], [14.390021, 0.0, 1.768801], [7.193524, 1.479, 1.768801], [3.359848, 0.0, 2.825487], [10.556345, 1.479, 2.825487]]}, "structure_after_relaxing_A": {"symbols": ["O", "O", "O", "O", "O", "O", "O", "O", "O", "O", "O", "O", "Al", "Al", "Al", "Al", "Al", "Ga", "Ga", "Ga"], "cell": [[14.392992, 0.0, 0.0], [0.0, 2.958, 0.0], [3.371488, 0.0, 4.591321]], "positions": [[3.213104, 0.0, 0.978586], [10.453659, 1.479, 0.957047], [12.804857, 0.0, 0.971766], [5.528813, 1.479, 0.986567], [8.090996, 0.0, 1.1694], [15.208325, 1.479, 1.220449], [9.678705, -0.0, 3.413154], [2.48955, 1.479, 3.399116], [5.014327, -0.0, 3.645226], [12.228328, 1.479, 3.604377], [14.536951, 0.0, 3.568071], [7.32262, 1.479, 3.627262], [4.88252, 0.0, 0.008225], [12.11879, 1.479, 0.01026], [12.887188, 0.0, 4.5588], [5.641974, 1.479, 4.615317], [14.390964, 0.0, 1.763645], [7.18686, 1.479, 1.763884], [3.386939, 0.0, 2.830987], [10.579333, 1.479, 2.821074]]}}], "superlattice": {"thicknesses_A": {"β-Al₁.₂₅Ga₀.₇₅O₃": 13.8, "β-AlIn₀.₂₅Ga₀.₇₅O₃": 14.2}, "atoms_held": [1, 4, 7, 10, 13, 16, 19, 22, 25, 28, 31, 34, 37, 40, 43, 46, 49, 52, 55, 58, 61, 64, 67, 70, 73, 76, 79, 82, 85, 88, 91, 94, 97, 100, 103, 106, 109, 112, 115, 118], "structure_before_relaxing_A": {"symbols": ["O", "O", "O", "O", "O", "O", "O", "O", "O", "O", "O", "O", "O", "O", "O", "O", "O", "O", "O", "O", "O", "O", "O", "O", "O", "O", "O", "O", "O", "O", "O", "O", "O", "O", "O", "O", "Al", "Al", "Al", "Al", "Al", "Al", "Al", "Al", "Al", "Al", "Al", "Al", "Al", "Al", "Al", "Ga", "Ga", "Ga", "Ga", "Ga", "Ga", "Ga", "Ga", "Ga", "O", "O", "O", "O", "O", "O", "O", "O", "O", "O", "O", "O", "O", "O", "O", "O", "O", "O", "O", "O", "O", "O", "O", "O", "O", "O", "O", "O", "O", "O", "O", "O", "O", "O", "O", "O", "In", "In", "In", "Al", "Al", "Al", "Al", "Al", "Al", "Al", "Al", "Al", "Al", "Al", "Al", "Ga", "Ga", "Ga", "Ga", "Ga", "Ga", "Ga", "Ga", "Ga"], "cell": [[14.392992, 0.0, 0.0], [0.0, 2.958, 0.0], [5.899629, 0.0, 27.987057]], "positions": [[3.213104, 0.0, 0.978586], [6.584592, 0.0, 5.569907], [9.95608, 0.0, 10.161228], [10.453659, 1.479, 0.957047], [13.825147, 1.479, 5.548368], [2.803643, 1.479, 10.139689], [12.804857, 0.0, 0.971766], [1.783353, 0.0, 5.563087], [5.154841, 0.0, 10.154408], [5.528813, 1.479, 0.986567], [8.900301, 1.479, 5.577888], [12.271789, 1.479, 10.169209], [8.090996, 0.0, 1.1694], [11.462484, 0.0, 5.760721], [14.833972, 0.0, 10.352042], [0.815333, 1.479, 1.220449], [4.186821, 1.479, 5.81177], [7.558309, 1.479, 10.403091], [9.678705, 0.0, 3.413154], [13.050193, 0.0, 8.004475], [16.421681, 0.0, 12.595796], [2.48955, 1.479, 3.399116], [5.861038, 1.479, 7.990437], [9.232526, 1.479, 12.581758], [5.014327, 0.0, 3.645226], [8.385815, 0.0, 8.236547], [11.757303, 0.0, 12.827868], [12.228328, 1.479, 3.604377], [15.599816, 1.479, 8.195698], [4.578312, 1.479, 12.787019], [14.536951, 0.0, 3.568071], [3.515447, 0.0, 8.159392], [6.886935, 0.0, 12.750713], [7.32262, 1.479, 3.627262], [10.694108, 1.479, 8.218583], [14.065596, 1.479, 12.809904], [4.88252, 0.0, 0.008225], [8.254008, 0.0, 4.599546], [11.625496, 0.0, 9.190867], [12.11879, 1.479, 0.01026], [1.097286, 1.479, 4.601581], [4.468774, 1.479, 9.192902], [12.887188, 0.0, 4.5588], [16.258676, 0.0, 9.150121], [5.237172, 0.0, 13.741442], [5.641974, 1.479, 4.615317], [9.013462, 1.479, 9.206638], [12.38495, 1.479, 13.797959], [14.390964, 0.0, 1.763645], [3.36946, 0.0, 6.354966], [6.740948, 0.0, 10.946287], [7.18686, 1.479, 1.763884], [10.558348, 1.479, 6.355205], [13.929836, 1.479, 10.946526], [3.386939, 0.0, 2.830987], [6.758427, 0.0, 7.422308], [10.129915, 0.0, 12.013629], [10.579333, 1.479, 2.821074], [13.950821, 1.479, 7.412395], [2.929317, 1.479, 12.003716], [13.149454, 0.0, 14.845062], [16.542173, 0.0, 19.58276], [5.5419, 0.0, 24.320458], [6.198093, 1.479, 14.684158], [9.590812, 1.479, 19.421856], [12.983531, 1.479, 24.159554], [8.472599, 0.0, 14.787266], [11.865318, 0.0, 19.524964], [15.258037, 0.0, 24.262662], [15.707039, 1.479, 15.07511], [4.706766, 1.479, 19.812808], [8.099485, 1.479, 24.550506], [3.874105, 0.0, 14.945384], [7.266824, 0.0, 19.683082], [10.659543, 0.0, 24.42078], [10.831853, 1.479, 15.082211], [14.224572, 1.479, 19.819909], [17.617291, 1.479, 24.557607], [5.620301, 0.0, 17.115931], [9.01302, 0.0, 21.853629], [12.405739, 0.0, 26.591327], [12.596795, 1.479, 17.294201], [15.989514, 1.479, 22.031899], [19.382233, 1.479, 26.769597], [15.020931, 0.0, 17.629415], [18.41365, 0.0, 22.367113], [7.413377, 0.0, 27.104811], [8.058148, 1.479, 17.468354], [11.450867, 1.479, 22.206052], [14.843586, 1.479, 26.94375], [10.298624, 0.0, 17.445367], [13.691343, 0.0, 22.183065], [17.084062, 0.0, 26.920763], [17.32542, 1.479, 17.466886], [6.325147, 1.479, 22.204584], [9.717866, 1.479, 26.942282], [15.065415, 0.0, 13.783384], [4.065142, 0.0, 18.521082], [7.457861, 0.0, 23.25878], [7.842339, 1.479, 13.740169], [11.235058, 1.479, 18.477867], [14.627777, 1.479, 23.215565], [8.678098, 0.0, 18.451427], [12.070817, 0.0, 23.189125], [15.463536, 0.0, 27.926823], [15.632783, 1.479, 18.58051], [19.025502, 1.479, 23.318208], [2.1256, 1.479, 0.068849], [10.050892, 0.0, 15.634163], [13.443611, 0.0, 20.371861], [16.83633, 0.0, 25.109559], [17.426441, 1.479, 15.625982], [6.426168, 1.479, 20.36368], [9.818887, 1.479, 25.101378], [13.464136, 0.0, 16.683474], [16.856855, 0.0, 21.421172], [5.856582, 0.0, 26.15887], [6.510014, 1.479, 16.517786], [9.902733, 1.479, 21.255484], [13.295452, 1.479, 25.993182]]}, "structure_after_relaxing_A": {"symbols": ["O", "O", "O", "O", "O", "O", "O", "O", "O", "O", "O", "O", "O", "O", "O", "O", "O", "O", "O", "O", "O", "O", "O", "O", "O", "O", "O", "O", "O", "O", "O", "O", "O", "O", "O", "O", "Al", "Al", "Al", "Al", "Al", "Al", "Al", "Al", "Al", "Al", "Al", "Al", "Al", "Al", "Al", "Ga", "Ga", "Ga", "Ga", "Ga", "Ga", "Ga", "Ga", "Ga", "O", "O", "O", "O", "O", "O", "O", "O", "O", "O", "O", "O", "O", "O", "O", "O", "O", "O", "O", "O", "O", "O", "O", "O", "O", "O", "O", "O", "O", "O", "O", "O", "O", "O", "O", "O", "In", "In", "In", "Al", "Al", "Al", "Al", "Al", "Al", "Al", "Al", "Al", "Al", "Al", "Al", "Ga", "Ga", "Ga", "Ga", "Ga", "Ga", "Ga", "Ga", "Ga"], "cell": [[14.392992, 0.0, 0.0], [0.0, 2.958, 0.0], [5.899629, 0.0, 27.987057]], "positions": [[3.216869, -0.0, 0.939877], [6.584592, 0.0, 5.569907], [9.946389, -0.0, 10.160058], [10.430834, 1.479, 0.922331], [13.825147, 1.479, 5.548368], [2.816197, 1.479, 10.092647], [12.782731, -0.0, 0.94454], [1.783353, 0.0, 5.563087], [5.13891, 0.0, 10.171079], [5.551573, 1.479, 0.941991], [8.900301, 1.479, 5.577888], [12.247071, 1.479, 10.15572], [8.088155, -0.0, 1.1389], [11.462484, 0.0, 5.760721], [14.842548, 0.0, 10.370897], [0.807049, 1.479, 1.215488], [4.186821, 1.479, 5.81177], [7.549632, 1.479, 10.398541], [9.674055, -0.0, 3.39995], [13.050193, 0.0, 8.004475], [16.647903, 0.0, 12.50066], [2.490934, 1.479, 3.39236], [5.861038, 1.479, 7.990437], [9.223891, 1.479, 12.587097], [5.002505, -0.0, 3.633042], [8.385815, 0.0, 8.236547], [11.662844, 0.0, 12.914508], [12.214234, 1.479, 3.597589], [15.599816, 1.479, 8.195698], [4.702196, 1.479, 12.797684], [14.528394, -0.0, 3.559672], [3.515447, 0.0, 8.159392], [6.943055, 0.0, 12.756831], [7.318715, 1.479, 3.617501], [10.694108, 1.479, 8.218583], [13.884218, 1.479, 12.757849], [4.898603, -0.0, -0.030007], [8.254008, 0.0, 4.599546], [11.611745, -0.0, 9.175429], [12.097454, 1.479, -0.033415], [1.097286, 1.479, 4.601581], [4.465594, 1.479, 9.161684], [12.882307, -0.0, 4.543243], [16.258676, 0.0, 9.150121], [5.313325, 0.0, 13.770698], [5.633917, 1.479, 4.59749], [9.013462, 1.479, 9.206638], [12.258696, 1.479, 13.887669], [14.374145, -0.0, 1.740863], [3.36946, 0.0, 6.354966], [6.740699, 0.0, 10.957838], [7.195684, 1.479, 1.746152], [10.558348, 1.479, 6.355205], [13.901953, 1.479, 10.908257], [3.375038, -0.0, 2.795838], [6.758427, 0.0, 7.422308], [10.105418, -0.0, 12.010475], [10.571612, 1.479, 2.787869], [13.950821, 1.479, 7.412395], [3.126383, 1.479, 11.913087], [13.145305, 0.0, 14.881657], [16.542173, 0.0, 19.58276], [5.552919, 0.0, 24.319817], [6.227902, 1.479, 14.726806], [9.590812, 1.479, 19.421856], [12.973478, 1.479, 24.210477], [8.499096, 0.0, 14.813001], [11.865318, 0.0, 19.524964], [15.277176, -0.0, 24.242731], [15.696185, 1.479, 15.087954], [4.706766, 1.479, 19.812808], [8.134009, 1.479, 24.559029], [3.890886, 0.0, 14.987372], [7.266824, 0.0, 19.683082], [10.659642, -0.0, 24.411865], [10.839331, 1.479, 15.09527], [14.224572, 1.479, 19.819909], [17.627709, 1.479, 24.564351], [5.633875, 0.0, 17.142993], [9.01302, 0.0, 21.853629], [12.199559, 0.0, 26.702628], [12.597858, 1.479, 17.302381], [15.989514, 1.479, 22.031899], [19.383646, 1.479, 26.760505], [15.03264, 0.0, 17.638385], [18.41365, 0.0, 22.367113], [7.489876, -0.0, 27.031118], [8.078841, 1.479, 17.474913], [11.450867, 1.479, 22.206052], [14.733664, 1.479, 26.939181], [10.308833, 0.0, 17.456933], [13.691343, 0.0, 22.183065], [17.02936, -0.0, 26.918377], [17.324779, 1.479, 17.474432], [6.325147, 1.479, 22.204584], [9.876142, 1.479, 26.989916], [15.034887, 0.0, 13.802152], [4.065142, 0.0, 18.521082], [7.469027, 0.0, 23.27335], [7.868167, 1.479, 13.787779], [11.235058, 1.479, 18.477867], [14.634326, 1.479, 23.24542], [8.684607, 0.0, 18.468172], [12.070817, 0.0, 23.189125], [15.395917, -0.0, 27.907041], [15.640744, 1.479, 18.596051], [19.025502, 1.479, 23.318208], [2.241269, 1.479, -0.023039], [10.067869, 0.0, 15.660483], [13.443611, 0.0, 20.371861], [16.835668, -0.0, 25.10078], [17.415966, 1.479, 15.636454], [6.426168, 1.479, 20.36368], [9.852231, 1.479, 25.133388], [13.474773, 0.0, 16.714952], [16.856855, 0.0, 21.421172], [5.870816, 0.0, 26.161226], [6.519248, 1.479, 16.558137], [9.902733, 1.479, 21.255484], [13.112415, 1.479, 26.089668]]}}, "run_times": ["r²SCAN relaxation of a strained layer in the DFT code, 2 runs (20 atoms): 37 to 39 s each on 16 vCPUs (AMD EPYC, Intel Xeon).", "r²SCAN bands and permittivity of a strained layer in the DFT code, 2 runs (20 atoms): 48 to 74 s each on 16 vCPUs (AMD EPYC).", "r²SCAN, HSE06, dielectric-dependent hybrid and spin–orbit levels of a strained layer in the DFT code, 2 runs (20 atoms): 40 to 53 s each on 16 vCPUs (AMD EPYC, Intel Xeon).", "r²SCAN relaxation of the superlattice (120 atoms): 73 s on 16 vCPUs (AMD EPYC)."]}